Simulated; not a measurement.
{"series": "On fluorinated anatase TiO₂(101), with 10.3 F per nm², one Ti atom takes one hfac after another", "what_changes": "their number", "about": "These values are gathered from the members' own records, and the series may have further members that aren't given here. A pair of members is compared in the methods that have both. The methods disagree on it if two put it in opposite orders, each by more than any stated margin, and it's otherwise too close to tell if one is within that margin. Signs are counted likewise. A percentage is null where the mean size is within the margin. Agreement between methods doesn't show that they're right.", "quantities": [{"quantity": "the energy to take up the last ligand from its acid, in eV", "methods_and_checks": ["A model of a step in thermal atomic layer etching. Materials and reagents are varied systematically, so this pair needn't be a known or workable etch. Each value is the energy of its equation's right side less the left, so a large positive one is a very unfavourable step. What isn't in square brackets is a gas. Each gas is the one written molecule, though some would condense or form dimers, as those of Al and Ga do strongly. Plane-wave PAW DFT, with no zero-point terms. Learned potentials proposed the structures, r²SCAN+rVV10 converged them, and any other method is a single point on those. RPBE has no dispersion term, so can put a state that dispersion binds, as it does a large adsorbed molecule, far too high. This sort missed our check against the temperatures at which chlorosilanes and TiCl₄ begin to etch fluoride powders, which tests only an order. Over 17 cases, the energy of an atom's whole removal from one flat face in r²SCAN+rVV10 put 28 of 38 like pairs (74%) in the measured order, where the mark was 75% and chance gives 50%. Those cases rest on seven slabs, and no other ligand or sort of surface was tested. With two or more ligands on the atom, one search alone can miss a far lower form. "], "members": [{"member": "1", "note": "[surface] + Hhfac → [Ti with 1 hfac] + HF. hfac is hexafluoroacetylacetonate.", "r²SCAN+rVV10": 0.13, "HSE06-D3(BJ)": 0.25, "rev-vdW-DF2": 0.32, "RPBE": 1.32, "ωB97M-V": 0.17}, {"member": "2", "note": "[Ti with 1 hfac] + Hhfac → [Ti with 2 hfac] + HF. With 2 hfac, a ligand is mainly bonded to a neighbouring Ti atom. hfac is hexafluoroacetylacetonate. Its own record lists a doubt.", "r²SCAN+rVV10": 0.38, "HSE06-D3(BJ)": 0.56, "rev-vdW-DF2": 0.5, "RPBE": 1.41, "ωB97M-V": 0.36}, {"member": "3", "note": "[Ti with 2 hfac] + Hhfac → [Ti with 3 hfac] + HF. With 2 hfac, a ligand is mainly bonded to a neighbouring Ti atom. With 3 hfac, 1 of the surface's own O has changed site. That state's energy includes this, on which the methods can differ much. With 3 hfac, the Ti atom has moved 2.9 Å from its site, and is already partly removed. hfac is hexafluoroacetylacetonate. Its own record lists a doubt.", "r²SCAN+rVV10": 0.31, "HSE06-D3(BJ)": 0.42, "rev-vdW-DF2": 0.36, "RPBE": 0.99, "ωB97M-V": 0.23}, {"member": "4", "note": "[Ti with 3 hfac] + Hhfac → [Ti with 4 hfac] + HF. With 3 hfac, 1 of the surface's own O has changed site. That state's energy includes this, on which the methods can differ much. With 3 hfac, the Ti atom has moved 2.9 Å from its site, and is already partly removed. With 4 hfac, 1 of the surface's own O has changed site. That state's energy includes this, on which the methods can differ much. With 4 hfac, the Ti atom has moved 3.2 Å from its site, and is already partly removed. hfac is hexafluoroacetylacetonate. Its own record lists a doubt.", "r²SCAN+rVV10": 0.89, "HSE06-D3(BJ)": 1.41, "rev-vdW-DF2": 1.21, "RPBE": 3.07, "ωB97M-V": 0.98}], "agreement": {"margin": 0.03, "all methods but RPBE": {"on_each_member's_sign": {"agree": 4, "disagree": 0}, "on_each_pair's_order": {"agree": 6, "disagree": 0}}, "all methods": {"on_each_member's_sign": {"agree": 4, "disagree": 0}, "on_each_pair's_order": {"agree": 5, "disagree": 1}}, "HSE06-D3(BJ) against r²SCAN+rVV10": {"on_each_member's_sign": {"agree": 4, "disagree": 0}, "on_each_pair's_order": {"agree": 6, "disagree": 0}, "mean_difference": 0.232, "mean_absolute_difference_as_percent_of_the_mean_size": 54.4, "mean_absolute_difference_in_changes_between_members_as_percent_of_their_mean_size": 54.9}, "rev-vdW-DF2 against r²SCAN+rVV10": {"on_each_member's_sign": {"agree": 4, "disagree": 0}, "on_each_pair's_order": {"agree": 6, "disagree": 0}, "mean_difference": 0.17, "mean_absolute_difference_as_percent_of_the_mean_size": 39.8, "mean_absolute_difference_in_changes_between_members_as_percent_of_their_mean_size": 37.4}, "ωB97M-V against r²SCAN+rVV10": {"on_each_member's_sign": {"agree": 4, "disagree": 0}, "on_each_pair's_order": {"agree": 6, "disagree": 0}, "mean_difference": 0.0075, "mean_absolute_difference_as_percent_of_the_mean_size": 13.5, "mean_absolute_difference_in_changes_between_members_as_percent_of_their_mean_size": 24.3}, "RPBE against r²SCAN+rVV10": {"on_each_member's_sign": {"agree": 4, "disagree": 0}, "on_each_pair's_order": {"agree": 5, "disagree": 1}, "mean_difference": 1.27, "mean_absolute_difference_as_percent_of_the_mean_size": 297.1, "mean_absolute_difference_in_changes_between_members_as_percent_of_their_mean_size": 198.3}}}, {"quantity": "the energy for the atom to leave with its ligands, in eV", "methods_and_checks": ["A model of a step in thermal atomic layer etching. Materials and reagents are varied systematically, so this pair needn't be a known or workable etch. Each value is the energy of its equation's right side less the left, so a large positive one is a very unfavourable step. What isn't in square brackets is a gas. Each gas is the one written molecule, though some would condense or form dimers, as those of Al and Ga do strongly. Plane-wave PAW DFT, with no zero-point terms. Learned potentials proposed the structures, r²SCAN+rVV10 converged them, and any other method is a single point on those. RPBE has no dispersion term, so can put a state that dispersion binds, as it does a large adsorbed molecule, far too high. This sort missed our check against the temperatures at which chlorosilanes and TiCl₄ begin to etch fluoride powders, which tests only an order. Over 17 cases, the energy of an atom's whole removal from one flat face in r²SCAN+rVV10 put 28 of 38 like pairs (74%) in the measured order, where the mark was 75% and chance gives 50%. Those cases rest on seven slabs, and no other ligand or sort of surface was tested. With two or more ligands on the atom, one search alone can miss a far lower form. "], "members": [{"member": "1", "note": "[Ti with 1 hfac] → [vacancy] + TiF₃(hfac). Around the vacancy, 1 of the surface's own O has changed site. That state's energy includes this, on which the methods can differ much.", "r²SCAN+rVV10": 3.52, "HSE06-D3(BJ)": 3.45, "rev-vdW-DF2": 2.72, "RPBE": 0.27, "ωB97M-V": 3.46}, {"member": "2", "note": "[Ti with 2 hfac] → [vacancy] + TiF₂(hfac)₂. With 2 hfac, a ligand is mainly bonded to a neighbouring Ti atom. Around the vacancy, 1 of the surface's own O has changed site. That state's energy includes this, on which the methods can differ much. Its own record lists a doubt.", "r²SCAN+rVV10": 2.94, "HSE06-D3(BJ)": 2.77, "rev-vdW-DF2": 2.12, "RPBE": -0.8, "ωB97M-V": 2.9}, {"member": "3", "note": "[Ti with 3 hfac] → [vacancy] + TiF(hfac)₃. With 3 hfac, 1 of the surface's own O has changed site. That state's energy includes this, on which the methods can differ much. With 3 hfac, the Ti atom has moved 2.9 Å from its site, and is already partly removed. Around the vacancy, 1 of the surface's own O has changed site. That state's energy includes this, on which the methods can differ much. Its own record lists a doubt.", "r²SCAN+rVV10": 3.09, "HSE06-D3(BJ)": 2.91, "rev-vdW-DF2": 2.27, "RPBE": -0.79, "ωB97M-V": 3.16}, {"member": "4", "note": "[Ti with 4 hfac] → [vacancy] + Ti(hfac)₄. With 4 hfac, 1 of the surface's own O has changed site. That state's energy includes this, on which the methods can differ much. With 4 hfac, the Ti atom has moved 3.2 Å from its site, and is already partly removed. Around the vacancy, 1 of the surface's own O has changed site. That state's energy includes this, on which the methods can differ much. Its own record lists a doubt.", "r²SCAN+rVV10": 2.52, "HSE06-D3(BJ)": 1.92, "rev-vdW-DF2": 1.42, "RPBE": -2.98, "ωB97M-V": 2.52}], "agreement": {"margin": 0.03, "all methods but RPBE": {"on_each_member's_sign": {"agree": 4, "disagree": 0}, "on_each_pair's_order": {"agree": 6, "disagree": 0}}, "all methods": {"on_each_member's_sign": {"agree": 1, "disagree": 3}, "on_each_pair's_order": {"agree": 5, "disagree": 0, "too_close_to_tell": 1}}, "HSE06-D3(BJ) against r²SCAN+rVV10": {"on_each_member's_sign": {"agree": 4, "disagree": 0}, "on_each_pair's_order": {"agree": 6, "disagree": 0}, "mean_difference": -0.255, "mean_absolute_difference_as_percent_of_the_mean_size": 8.5, "mean_absolute_difference_in_changes_between_members_as_percent_of_their_mean_size": 50.8}, "rev-vdW-DF2 against r²SCAN+rVV10": {"on_each_member's_sign": {"agree": 4, "disagree": 0}, "on_each_pair's_order": {"agree": 6, "disagree": 0}, "mean_difference": -0.885, "mean_absolute_difference_as_percent_of_the_mean_size": 29.3, "mean_absolute_difference_in_changes_between_members_as_percent_of_their_mean_size": 28.6}, "ωB97M-V against r²SCAN+rVV10": {"on_each_member's_sign": {"agree": 4, "disagree": 0}, "on_each_pair's_order": {"agree": 6, "disagree": 0}, "mean_difference": -0.0075, "mean_absolute_difference_as_percent_of_the_mean_size": 1.4, "mean_absolute_difference_in_changes_between_members_as_percent_of_their_mean_size": 13.7}, "RPBE against r²SCAN+rVV10": {"on_each_member's_sign": {"agree": 1, "disagree": 3}, "on_each_pair's_order": {"agree": 5, "disagree": 0, "too_close_to_tell": 1}, "mean_difference": -4.09, "mean_absolute_difference_as_percent_of_the_mean_size": 135.6, "mean_absolute_difference_in_changes_between_members_as_percent_of_their_mean_size": 218.7}}}, {"quantity": "the energy of the whole removal from this site, in eV", "methods_and_checks": ["A model of a step in thermal atomic layer etching. Materials and reagents are varied systematically, so this pair needn't be a known or workable etch. Each value is the energy of its equation's right side less the left, so a large positive one is a very unfavourable step. What isn't in square brackets is a gas. Each gas is the one written molecule, though some would condense or form dimers, as those of Al and Ga do strongly. Plane-wave PAW DFT, with no zero-point terms. Learned potentials proposed the structures, r²SCAN+rVV10 converged them, and any other method is a single point on those. RPBE has no dispersion term, so can put a state that dispersion binds, as it does a large adsorbed molecule, far too high. This sort missed our check against the temperatures at which chlorosilanes and TiCl₄ begin to etch fluoride powders, which tests only an order. Over 17 cases, the energy of an atom's whole removal from one flat face in r²SCAN+rVV10 put 28 of 38 like pairs (74%) in the measured order, where the mark was 75% and chance gives 50%. Those cases rest on seven slabs, and no other ligand or sort of surface was tested. With two or more ligands on the atom, one search alone can miss a far lower form. "], "members": [{"member": "1", "note": "[surface] + Hhfac → [vacancy] + TiF₃(hfac) + HF. Around the vacancy, 1 of the surface's own O has changed site. That state's energy includes this, on which the methods can differ much.", "r²SCAN+rVV10": 3.65, "HSE06-D3(BJ)": 3.71, "rev-vdW-DF2": 3.04, "RPBE": 1.59, "ωB97M-V": 3.64}, {"member": "2", "note": "[surface] + 2 Hhfac → [vacancy] + TiF₂(hfac)₂ + 2 HF. Around the vacancy, 1 of the surface's own O has changed site. That state's energy includes this, on which the methods can differ much. Its own record lists a doubt.", "r²SCAN+rVV10": 3.45, "HSE06-D3(BJ)": 3.59, "rev-vdW-DF2": 2.94, "RPBE": 1.93, "ωB97M-V": 3.43}, {"member": "3", "note": "[surface] + 3 Hhfac → [vacancy] + TiF(hfac)₃ + 3 HF. Around the vacancy, 1 of the surface's own O has changed site. That state's energy includes this, on which the methods can differ much. Its own record lists a doubt.", "r²SCAN+rVV10": 3.9, "HSE06-D3(BJ)": 4.14, "rev-vdW-DF2": 3.45, "RPBE": 2.93, "ωB97M-V": 3.92}, {"member": "4", "note": "[surface] + 4 Hhfac → [vacancy] + Ti(hfac)₄ + 4 HF. Around the vacancy, 1 of the surface's own O has changed site. That state's energy includes this, on which the methods can differ much. Its own record lists a doubt.", "r²SCAN+rVV10": 4.23, "HSE06-D3(BJ)": 4.57, "rev-vdW-DF2": 3.81, "RPBE": 3.81, "ωB97M-V": 4.26}], "agreement": {"margin": 0.03, "all methods but RPBE": {"on_each_member's_sign": {"agree": 4, "disagree": 0}, "on_each_pair's_order": {"agree": 6, "disagree": 0}}, "all methods": {"on_each_member's_sign": {"agree": 4, "disagree": 0}, "on_each_pair's_order": {"agree": 5, "disagree": 1}}, "HSE06-D3(BJ) against r²SCAN+rVV10": {"on_each_member's_sign": {"agree": 4, "disagree": 0}, "on_each_pair's_order": {"agree": 6, "disagree": 0}, "mean_difference": 0.195, "mean_absolute_difference_as_percent_of_the_mean_size": 5.1, "mean_absolute_difference_in_changes_between_members_as_percent_of_their_mean_size": 36.3}, "rev-vdW-DF2 against r²SCAN+rVV10": {"on_each_member's_sign": {"agree": 4, "disagree": 0}, "on_each_pair's_order": {"agree": 6, "disagree": 0}, "mean_difference": -0.498, "mean_absolute_difference_as_percent_of_the_mean_size": 13.1, "mean_absolute_difference_in_changes_between_members_as_percent_of_their_mean_size": 24.3}, "ωB97M-V against r²SCAN+rVV10": {"on_each_member's_sign": {"agree": 4, "disagree": 0}, "on_each_pair's_order": {"agree": 6, "disagree": 0}, "mean_difference": 0.005, "mean_absolute_difference_as_percent_of_the_mean_size": 0.5, "mean_absolute_difference_in_changes_between_members_as_percent_of_their_mean_size": 6.9}, "RPBE against r²SCAN+rVV10": {"on_each_member's_sign": {"agree": 4, "disagree": 0}, "on_each_pair's_order": {"agree": 5, "disagree": 1}, "mean_difference": -1.24, "mean_absolute_difference_as_percent_of_the_mean_size": 32.6, "mean_absolute_difference_in_changes_between_members_as_percent_of_their_mean_size": 211.2}}}]}